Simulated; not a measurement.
{"formula": "TaTe4", "space_group": "P4/ncc", "property": "surface energy and work function", "of": {"face": "(1 1 0)", "termination": "2 Te, with Te at 0.12 Å beneath it as cut"}, "method": {"name": "r²SCAN+rVV10 on a slab", "program": "dft", "known_error": "In our r²SCAN tests, work functions were 0.2 eV too low on average and up to 0.7 (37 faces of 16 crystals), and five elements' mean surface energies within 21% of measurement; compounds' are untested."}, "notes": ["The surface stress is rough: in our test on one face of a metal, it went from 0.8 to 1.9 N/m with the mesh and the thickness.", "The cut breaks 4.4 Te–Te (2.93 to 2.98 Å) bonds per nm², for the two new faces together.", "The slab is bare and stoichiometric. A learned potential (PET-OMat) chose its cut and starting positions, from which r²SCAN+rVV10 relaxed it. A reconstruction may have been missed, and no other thickness was tried.", "The values leave out spin–orbit coupling."], "caution": "Some of these results are doubtful; see the notes after them.", "values": {"surface_energy_J_per_m2": 0.28, "work_function_eV": 4.69, "tensile_surface_stress_averaged_over_directions_N_per_m": -0.2, "outer_atoms_move_out_from_slab_middle_A": {"Te": 0.01}}, "structure": {"origin_choice": 2, "cell": {"a": 9.272, "c": 20.661}, "sites": [["Ta", "4c", 0.25, 0.25, 0.0684], ["Ta", "4c", 0.25, 0.25, 0.2642], ["Ta", "4c", 0.25, 0.25, 0.4152], ["Te", "16g", 0.0062, 0.1652, 0.3354], ["Te", "16g", 0.0112, 0.1572, 0.9967], ["Te", "16g", 0.0355, 0.1533, 0.6662]], "relaxed_in": "r²SCAN+rVV10", "starting_structure": "a calculated one from the Materials Project", "slab": {"atoms": 120, "thickness_A": 13.1, "surface_cell": {"a": 13.11, "b": 20.66, "gamma": 90.0}}}, "ground_state": {"method": "r²SCAN+rVV10", "program": "dft", "energy_above_hull_meV_per_atom": 0, "magnetic_order": "none"}, "notes_on_the_results": {"notes": ["The atoms of so soft a crystal can stay where the learned potential left them, with forces under the limit, so the outer atoms' moves are unsure."]}, "run_times": {"this_property": ["The learned potential PET-OMat, first guess at the structure, which DFT may not use (60 atoms): 13 s on 4 vCPUs (AMD EPYC).", "The learned potential PET-OMat, screening and relaxations of candidate slabs, 6 runs: from 10 s (at most 112 atoms) to 7.0 min (at most 129 atoms, 7 faces) on 16 vCPUs (AMD EPYC), summing to 14 min.", "r²SCAN+rVV10 relaxation in a fixed cell, 4 runs (120 atoms, cell with vacuum): from 4.0 min (6 k-points, 7 steps) to 8.3 min (8 k-points, 8 steps) on 16 vCPUs (AMD EPYC), summing to 24 min.", "r²SCAN+rVV10 single point, 7 runs: from 53 s (60 atoms, 150 k-points) to 6.3 min (120 atoms, 18 k-points, cell with vacuum) on 16 vCPUs (AMD EPYC), summing to 23 min.", "Together these used 16 vCPU-hours.", "These runs were for 4 cuts of its faces together."]}}